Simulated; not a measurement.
{"formula": "MgMnI4", "space_group": "C2/m", "property": "band gap", "method": {"name": "HSE06, without phonons or spin–orbit coupling, but for the values that name the coupling", "program": "dft", "known_error": "We have no test on such magnets, and in our tests on 44 magnetic insulators of 3d metals HSE06 missed the measured gap by 0.7 eV on average."}, "notes": ["Whether the gap is direct is judged in the zone of the magnetic cell, which is twice as large as the crystal's primitive cell and folds its bands.", "Excitations within a partly filled d shell can absorb light far below this gap.", "That is with the moments along c, and is only an estimate, since a magnet's band edges may be other states in the two methods.", "The remaining notes are on the crystal's structure and ground state.", "r²SCAN+U+rVV10 can choose the wrong magnetic order, or give one to a crystal that really has none."], "values": {"band_gap_eV": 3.62, "gap_type": "indirect", "least_direct_gap_eV": 3.65, "band_gap_with_spin_orbit_eV": 3.45, "sizes_of_the_largest_moments_within_atomic_spheres_μB": {"Mn": 4.63}}, "structure": {"cell": {"a": 15.491, "b": 4.149, "c": 7.186, "beta": 117.6}, "sites": [["Mg", "2a", 0, 0, 0], ["Mn", "2d", 0, 0.5, 0.5], ["I", "4i", 0.1215, 0, 0.455], ["I", "4i", 0.3784, 0, 0.0452]], "relaxed_in": "r²SCAN+U+rVV10 (U = 1.7 eV on Mn)", "starting_structure": "a calculated one from the Alexandria database"}, "ground_state": {"method": "r²SCAN+U+rVV10", "program": "dft", "energy_above_hull_meV_per_atom": 0, "band_gap_eV": 3.12, "band_gap_with_spin_orbit_eV": 2.95, "magnetic_order": "antiferromagnetic"}, "notes_on_the_results": {"notes": ["The gap with spin–orbit coupling is HSE06's, less the 0.17 eV that the coupling takes from the gap in r²SCAN+U+rVV10 on this structure."]}, "run_times": {"this_property": ["HSE06 single point with band energies (12 atoms, 24 k-points, bands at 3 k-points, spin-polarised): 96 s on 16 vCPUs (Intel Xeon).", "PBEsol+U single point (12 atoms, 12 k-points, spin-polarised): 7 s on 4 vCPUs (Intel Xeon).", "HSE06 single point (12 atoms, 24 k-points, spin-polarised): 16 s on 16 vCPUs (AMD EPYC).", "Together these used 30 vCPU-minutes."]}}